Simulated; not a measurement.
{"title": "F₂ breaking the Ge–Ge back bond of (*Ge)₃GeH, on Ge(111), with one H on each top Ge atom", "sort": "cleavage of a back bond", "process": "chemical etching, by neutral molecules or atoms in a vacuum, with no ions, light or solvent", "equation": "(*Ge)₃GeH + F₂(g) → (*Ge)₂GeHF + *GeF", "notation": "A star marks an atom that is bound to the rest of the solid, a dot a dangling bond, and (g) one molecule or atom in the gas.", "surface": "Ge(111), with one H on each top Ge atom.", "molecules": ["F₂, fluorine"], "series": [{"series": "A molecule breaks one of a surface atom's bonds (the proton's relay: none; the surface: Ge(111), with one H on each top Ge atom; the site: 1; the bond: to *Ge (a back bond); the atom's end groups: H; the atom's bonds to the solid: 3)", "what_changes": "the etchant", "here": "F₂"}, {"series": "A molecule breaks one of a surface atom's bonds (the etchant: F₂; the proton's relay: none; the surface: Ge(111), with one H on each top Ge atom; the site: 1; the bond: to *Ge (a back bond); the atom's bonds to the solid: 3)", "what_changes": "the atom's end groups", "here": "H"}, {"series": "A molecule breaks one of a surface atom's bonds (the etchant: F₂; the proton's relay: none; the atom's end groups: H; the atom's bonds to the solid: 3; the kind of bond: one to the solid)", "what_changes": "the surface and its site, and where an atom has unlike bonds the one that breaks", "here": "Ge(111), with one H on each top Ge atom; site 1; (*Ge)₃GeH; bond to *Ge (a back bond)"}], "method": {"slab": "The slab was cut from the bulk crystal, with 3 bilayers and an H-capped back. The lowest bilayer and its H are held. For this record DFT relaxed all but the 27 held atoms of the slab's 72 (Ge₅₄H₁₈), in a periodic cell of 12.00 by 12.00 Å at 120° (1.25 nm²) that is 25 Å high. The cell's sides and the held atoms' places were set beforehand, with our DFT code, another plane-wave PAW code.", "dft": "Plane-wave PAW DFT in VASP 6.6.1, with a cutoff of 500 eV, a 2×2 mesh of k-points shifted from Γ by 0.5 and 0.5 of a step, Gaussian smearing of 0.01 eV and a dipole correction. Each gas is one molecule in a box, at the same cutoff. The PAW datasets are VASP's F_GW_new, Ge_GW, Ge_d and H_GW, whose projectors are applied in real space on slabs. Of an element's two, the one with the d shell as valence is for its atoms in the bonds that the search named, those that leave, those bound to N, O or F before the step, and a gas's. Structures were converged on r²SCAN+rVV10's own forces, to 0.03 eV/Å unless a doubt says otherwise, by our optimiser, in which a learned potential only chooses the next point. Each energy is then a single point from a fresh start, with its total moment held at a whole number. Where a closed shell on a slab had orbitals that polarise easily, or a narrow gap, a start with opposed moments was tried too, and a triplet if that won, if the gap was narrow or, in r²SCAN+rVV10, if one atom had filled and empty levels close together. A molecule with a small gap was tried at other total moments. Other methods began from r²SCAN+rVV10's moments, and on a slab kept an open shell's total. The lowest state is given, and that search can miss a lower one. The values in HSE06-D3(BJ), rev-vdW-DF2 and RPBE are such single points on r²SCAN+rVV10's structures, and not those methods' own minima or saddles. RPBE has no dispersion term, so can put a state that dispersion binds, as it does a large adsorbed molecule, far too high. Short launches in RPBE start each run, seed its spins, and print the charges of r²SCAN+rVV10's orbitals, which they then hold still. Their energies and forces, of which VASP can warn, aren't used. HSE06's exact exchange is on VASP's coarser grid (PRECFOCK = Fast), which by an estimate puts about 1% of such cases off by 0.02 to 0.05 eV, or over 10% of a small value.", "search": "Paths were searched with the potential PET-MAD (PET-MAD-S 1.6, learned from r²SCAN without spin), with D3(BJ) added. From 3 choices of reacting atoms it relaxed 80 poses with the bonds half made, tried to climb from 11 of them to saddles, and drove the bonds from 26 other starts, and found 0 paths. A path, or another reaction altogether, may exist. Beside those counts, a second search from 30 new starts, with another learned potential, offered DFT no further path. Paths that begin after some other reaction were refused. That was so for 28 of the first search's tries, so another reaction may come first. Products with no other broken bond were also sought from every side of the bond. A further try sought open lines along which to lead the etchant to the bond, but none looked promising in PET-MAD, so DFT followed none.", "zero_point_terms": "They are harmonic, from the vibrations of 12 atoms at and around the reacting bonds, with all the others held. DFT's are from central differences of 0.03 Å, which soften the turning of an X–H, so that a free H₂'s or HF's reads up to about 200i cm⁻¹. "}, "known_errors": ["Where 17 saddles from the same search were set against experiments, mostly for small molecules on silicon and metals, r²SCAN+rVV10's energy from the gas was off by 0.38 eV on average (70% of their mean size), and too low in 16. Against seven measured activation energies of eliminations from silanes, halodisilanes and germanes in the gas, r²SCAN+rVV10 with zero-point terms was off by 0.18 eV on average (8%), and missed our mark on the changes between like reactions (0.28 eV off, or about 100% of their mean size). On those molecules ωB97M-V (7%) and CCSD(T) (5%) met our marks. The highest step of one atom's removal didn't predict the measured activation energies of eight whole etches of Si and SiO₂, and missed our mark. Three of those, all by halogens or their atoms, had a stage for which no path to a stable product was found, and the other five were off by 0.8 eV on average (about 80%). These checks, and any counts of repeated searches, are from calculations in our DFT code, another code. The quickest 26 of 28 steps that were searched afresh in both codes had the same sort of outcome, though in one a search found only a part of the path. Their r²SCAN+rVV10 barriers and other energies differed by a mean 0.018 eV (under 2%), and by at most 0.05 eV but for two reaction energies (0.13 and 0.28 eV), whose searches probably found different products. The other 2 weren't compared.", "In a random 44 steps with a whole barrier, a harder search from another seed moved that by a mean 0.04 eV (3%), and lowered no highest saddle by over 0.05 eV, but in two it found only a barrier 0.3 or 0.5 eV (5 or 48%) higher. Of eight with a partial or stray path, it lowered one by 1.05 eV (75% of those barriers' mean). Of 11 with no barrier, it gave a saddle in one. ", "Energies are electronic ones, extrapolated to no smearing, with no zero-point, thermal or entropy terms and no spin–orbit coupling. They hold for this slab and coverage, and the slab's size wasn't varied for this case."], "doubts": ["In this step both of the molecule's halves form new bonds. A step in which one atom is taken and the rest escapes as a radical wasn't searched, and may be easier."], "reacting_bonds": {"mechanism_searched": "The reacting Ge atom gains F, and the Ge atom from which it parts gains F.", "where_the_product's_search_began": "directly", "bonds_to_form": ["Ge46–F73", "Ge39–F74"], "bonds_to_break": ["F73–F74", "Ge46–Ge39"]}, "outcome": "No path for this step was found, so the barrier is unknown. The search ended thus: “The search with the potential found no path.” The product is the lowest that a separate search with the potential found, relaxed by DFT. But a freer search for the etchant's first reaction there, which has a record of its own, did find a path on which this bond parts.", "values": [{"quantity": "barrier", "definition": "No path was found.", "eV": null}, {"quantity": "reaction energy", "definition": "The energy of the surface after the step less that of the reactants apart. It's negative where the step releases energy. In the surface after the step F74 lies 1.8 Å under Ge46, where it may not get directly from the gas.", "eV": {"r²SCAN+rVV10": -5.34, "HSE06-D3(BJ)": -5.04, "rev-vdW-DF2": -5.09, "RPBE": -4.43}, "agreement": "The slab's 3 methods with dispersion agree on the sign, and span 0.30 eV, or 6% of r²SCAN+rVV10's value. RPBE, without dispersion, has the same sign as r²SCAN+rVV10.", "zero_point_term_to_add_eV": {"r²SCAN+rVV10": 0.05}}], "states": {"about": "All of these are r²SCAN+rVV10's, unless a key names another method. An atom's number is its place in the cell, and a bonded neighbour is any atom within about 1.3 times the sum of the covalent radii, which at a saddle can be a mere contact. Energies count from the surface before the step, with any arriving gas far away. Stiff vibrations are the harmonic ones above 1300 cm⁻¹, of the atoms around the reacting bonds alone. A slab's gap and edges are those of the whole thin slab at its k-points, surface states and underside included, so they aren't the material's own. Those points omit Γ, so they can overstate even the slab's gap, and serve only to compare states. Where a molecule has no bound empty level, its LUMO is a state of its box. The dipole is the whole cell's, and is positive where its positive end is on top. Bader's charges are left out where their basins were doubtful, and on a slab with covalent bonds between like atoms, where their signs can mislead. Hirshfeld's are on another scale, and are usually several times smaller. ", "in_order": [{"state": "the surface before the step", "is": "a minimum", "lengths_Å": {"Ge46–Ge39": 2.44}, "stiff_vibrations_per_cm": [2039, 2061, 2065], "bonded_neighbours_Å": {"Ge39": "Ge46 2.44, Ge54 2.44, Ge48 2.44, Ge30 2.44", "Ge46": "H64 1.54, Ge40 2.44, Ge39 2.44, Ge37 2.44"}, "hirshfeld_charges_e": {"Ge39": 0.0, "Ge46": 0.06}, "gap_eV": {"r²SCAN+rVV10": 1.49, "HSE06-D3(BJ)": 1.82}, "band_edges_from_the_vacuum_eV": {"r²SCAN+rVV10": {"highest_filled": -4.69, "lowest_empty": -3.21}, "HSE06-D3(BJ)": {"highest_filled": -4.86, "lowest_empty": -3.04}}, "dipole_e_Å": 0.0}, {"state": "the arriving gas", "is": "a molecule of F₂", "lengths_Å": {"F73–F74": 1.4}, "bonded_neighbours_Å": {"F73": "F74 1.40", "F74": "F73 1.40"}, "hirshfeld_charges_e": {"F73": 0.0, "F74": 0.0}, "homo_lumo_gap_eV": {"r²SCAN+rVV10": 4.66, "HSE06-D3(BJ)": 7.13}}, {"state": "the surface after the step", "is": "a minimum", "energy_eV": -5.34, "lengths_Å": {"Ge46–F73": 1.78, "Ge39–F74": 1.82, "F73–F74": 2.55, "Ge46–Ge39": 3.7}, "stiff_vibrations_per_cm": [2001, 2090, 2094], "bonded_neighbours_Å": {"Ge39": "F74 1.82, Ge30 2.39, Ge54 2.41, Ge48 2.41", "Ge46": "H64 1.55, F73 1.78, Ge37 2.44, Ge40 2.44", "F73": "Ge46 1.78", "F74": "Ge39 1.82"}, "hirshfeld_charges_e": {"Ge39": 0.16, "Ge46": 0.24, "F73": -0.24, "F74": -0.18}, "gap_eV": {"r²SCAN+rVV10": 1.6, "HSE06-D3(BJ)": 1.94}, "band_edges_from_the_vacuum_eV": {"r²SCAN+rVV10": {"highest_filled": -4.93, "lowest_empty": -3.32}, "HSE06-D3(BJ)": {"highest_filled": -5.1, "lowest_empty": -3.16}}, "dipole_e_Å": -0.12}]}, "structures": {"about": "Positions in Å of the reacting groups and the atoms that hold them, with the vacuum along +z. The minima and saddles are r²SCAN+rVV10's. The slab is periodic in its plane, so two bonded atoms may be printed a cell apart.", "the surface before the step": "Ge30 3.99 4.62 11.62; Ge37 2.00 8.09 14.05; Ge39 4.00 4.63 14.06; Ge40 6.00 8.09 14.05; Ge46 4.00 6.93 14.84; Ge48 6.00 3.47 14.84; Ge54 2.00 3.47 14.84; H64 4.00 6.93 16.38", "the surface after the step": "Ge30 4.00 4.47 11.43; Ge37 1.99 8.24 14.18; Ge39 4.00 4.40 13.82; Ge40 6.02 8.24 14.18; Ge46 4.01 7.72 15.46; Ge48 6.02 3.58 14.85; Ge54 1.99 3.58 14.85; H64 4.01 8.56 16.77; F73 4.01 6.09 16.17; F74 4.01 6.21 13.63"}, "run_times": ["search for the step's paths with the learned potential PET-MAD and D3(BJ), 2 runs (74 atoms): 238 to 2,029 s each on 16 vCPUs (AMD EPYC, Intel Xeon).", "starts for a second search with the learned potential PET-MAD and D3(BJ), 2 runs (74 atoms): 161 to 200 s each on 8 vCPUs (AMD EPYC).", "searches for saddles and their ends with a learned potential, and not DFT, 2 runs (74 atoms): 128 to 347 s each on one shared H100.", "search for the lowest product with the learned potential PET-MAD and D3(BJ) (74 atoms): 147 s on 16 vCPUs (Intel Xeon).", "r²SCAN+rVV10 relaxation in VASP, with the learned potential PET-MAD choosing the steps, 4 runs (72 to 74 atoms): 404 to 482 s each on 32 vCPUs (AMD EPYC, Intel Xeon).", "r²SCAN+rVV10 single point in VASP, after a rough start in RPBE, 8 runs (72 to 74 atoms): 325 to 14,111 s each on 32 vCPUs (AMD EPYC, Intel Xeon).", "r²SCAN+rVV10 relaxation of a molecule in VASP, with the learned potential PET-MAD choosing the steps (2 atoms): 123 s on 8 vCPUs (AMD EPYC).", "r²SCAN+rVV10 single point of a molecule in VASP, after a rough start in RPBE (2 atoms): 95 s on 8 vCPUs (AMD EPYC).", "rev-vdW-DF2 single point of a molecule in VASP, after a rough start in RPBE (2 atoms): 82 s on 8 vCPUs (AMD EPYC).", "RPBE single point of a molecule in VASP, after a rough start in RPBE (2 atoms): 48 s on 8 vCPUs (AMD EPYC).", "HSE06-D3(BJ) single point of a molecule in VASP, after a rough start in RPBE (2 atoms): 30 s on 8 vCPUs (AMD EPYC).", "rev-vdW-DF2 single point in VASP, after a rough start in RPBE, 4 runs (72 to 74 atoms): 216 to 318 s each on 16 vCPUs (AMD EPYC, Intel Xeon).", "RPBE single point in VASP, after a rough start in RPBE, 4 runs (72 to 74 atoms): 164 to 216 s each on 16 vCPUs (AMD EPYC, Intel Xeon).", "HSE06-D3(BJ) single point in VASP, after a rough start in RPBE, 4 runs (72 to 74 atoms): 706 to 1,082 s each on 32 vCPUs (AMD EPYC, Intel Xeon).", "r²SCAN+rVV10 force constants by finite differences in VASP, 4 runs (72 to 74 atoms): 2,993 to 7,227 s each on 32 vCPUs (AMD EPYC, Intel Xeon).", "r²SCAN+rVV10 force constants by finite differences in VASP (2 atoms): 323 s on 8 vCPUs (AMD EPYC).", "r²SCAN+rVV10 search for saddles and their ends in VASP, with the learned potential PET-MAD choosing the steps, 2 runs (74 atoms): 15,822 to 34,784 s each on 32 vCPUs (Intel Xeon).", "search for open lines to the bond with the learned potential PET-MAD and D3(BJ) (74 atoms): 488 s on 16 vCPUs (AMD EPYC).", "search for an intact product with the learned potential PET-MAD and D3(BJ) (74 atoms): 298 s on 16 vCPUs (AMD EPYC)."]}